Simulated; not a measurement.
{"formula": "FeGa2SeS3", "space_group": "P1", "property": "magnetic ordering temperature, exchange couplings and magnons", "method": {"name": "r²SCAN fit to collinear orders' energies, with a classical Monte Carlo", "program": "The DFT code and UppASD 6.0.2", "known_error": "On insulators in our tests, it came within a quarter of the measured ordering temperature for 8 of 17, and was mostly too high."}, "notes": ["These values belong to the calculated collinear order, which may well not be the real one, and another order would have others.", "The couplings are from the energies of collinear orders, with the relaxed crystal held. 26 runs were made, in cells of up to 28 atoms. The k-meshes have 36 to 72 points.", "The Curie–Weiss temperature is much rougher than an ordering temperature, and can have the wrong sign where couplings compete.", "With the same couplings, quantum spins S would have mean-field and Curie–Weiss temperatures (S + 1)/S times as large as these classical ones.", "For Cr, Mn, Fe and Ni, r²SCAN's couplings are about 1.2 to 2.2 times too strong (judging by Alaei et al., arXiv:2504.15764). Classical spins order too low, which partly hides that in the temperature.", "The remaining notes are on the crystal's structure and ground state.", "r²SCAN can choose the wrong magnetic order, or give one to a crystal that really has none."], "caution": "Some of these results are doubtful; see the notes after them.", "values": {"neel_temperature_K": null}, "structure": {"cell": {"a": 5.407, "b": 5.491, "c": 6.4, "alpha": 114.37, "beta": 114.25, "gamma": 90.8}, "sites": [["Fe", "1a", 0, 0, 0], ["Ga", "1a", 0.2315, 0.745, 0.4884], ["Ga", "1a", 0.485, 0.5052, 0.9918], ["Se", "1a", 0.6152, 0.1326, 0.7213], ["S", "1a", 0.112, 0.62, 0.7393], ["S", "1a", 0.3656, 0.3847, 0.2469], ["S", "1a", 0.8616, 0.8703, 0.2457]], "relaxed_in": "r²SCAN", "starting_structure": "a calculated one from the Open Quantum Materials Database"}, "ground_state": {"method": "r²SCAN", "program": "dft", "energy_above_hull_meV_per_atom": 15, "magnetic_order": "antiferromagnetic"}, "notes_on_the_results": {"notes": ["The fit is too poor for any of the figures below to be given as a value. Such a misfit comes from couplings of more than two spins, from orbitals that are filled differently in different orders, or from longer couplings than could be fitted.", "They are fitted to E = −Σ J e·e over pairs of unit vectors, so a positive J favours parallel spins. There are 7 couplings, out to 7.7 Å, which take in those of longer bonds. Of the couplings, 2 are too small to tell from none, and taken as none. The fit misses the energies by 0.28 meV per spin, where those energies span 4.3 meV per spin. The spins are Fe 4.0 μB, by the orders' net moments.", "The chief couplings in meV, each with the first atom's number of such neighbours and how their spins lie: Fe–Fe −0.62 (2 at 5.41 Å, parallel), −1.06 (2 at 5.49 Å, opposed), +0.32 (2 at 6.46 Å, parallel), −0.24 (2 at 6.49 Å, opposed), −0.67 (2 at 7.65 Å, opposed).", "All of one atom's couplings add up to: Fe +3.33 meV. In such a sum each counts as positive where it favours this order. In the model, parallel spins lie 3.9 meV per spin above this order, with the structure held.", "Cooled in UppASD, the model ends in a spiral or canted state, 0.13 meV per spin below this order. That gain is 7.1% of the cooled state's energy. In that state the Fe–Fe pairs at 5.41 Å that are parallel in this order have a mean cosine of −0.14, and the Fe–Fe pairs at 7.65 Å that are opposed in this order have a mean cosine of −0.37. The gain is under twice what the fit misses its own energies by, so it doesn't show which state is really lower.", "In a classical Monte Carlo (UppASD) the cooled state orders at 7.7 K, against 14 K in mean field. That state isn't the collinear order that was calculated. The Curie–Weiss temperature is −18 K for these classical spins.", "The remaining notes are on the crystal's structure and ground state.", "Without a U, the gap in r²SCAN of a compound with moments on an open d shell can be several times too narrow."]}, "run_times": {"this_property": ["r²SCAN single point, 26 runs (spin-polarised): from 12 s (14 atoms, 60 k-points) to 55 s (28 atoms, 36 k-points) on 16 vCPUs (AMD EPYC), summing to 12 min.", "UppASD, classical Heisenberg Monte Carlo temperature scan with the model's ground state (2 spins and 10 couplings per cell, supercells of some thousands of spins): 27 s on 16 vCPUs (Intel Xeon).", "Together these used 3.2 vCPU-hours."]}}